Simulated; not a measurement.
{"defect": "a dangling bond on Si, backed by two Si and one O", "passivant": "Cl", "place": "0.5 Å into the Si from interface 1, the upper (001) face of Si under HfO₂", "stack": "HfO₂ on Si(001)", "series": ["one dangling bond's passivants (at H113, a dangling bond on Si, backed by two Si and one O) in a stack of HfO₂ on Si(001), by the passivant", "Cl on the dangling bonds in a stack of HfO₂ on Si(001)"], "model": "The clean cell has 237 atoms and is 10.9 × 10.9 Å in the plane. It repeats 17 Å of Si and 14 Å of amorphous HfO₂, with no vacuum. The cell is a periodic stack of 17 Å of Si(001), at its own r²SCAN lattice in the plane, and 14 Å of amorphous HfO₂, of about 10.0 g/cm³. The channel's two faces have 24 Si–O and 4 Si–H bonds, and 2 Si–Si between their own atoms. The film has just enough oxygen to close every shell. The learned potentials NEP89 and PET-MAD melted the film and cooled it over about 160 ps, with restraints that kept the faces' chosen bonds, the layers and a small dipole, and kept it from crystallising. It was chosen from several such quenches for a clean gap and a weak field in the channel, in r²SCAN. r²SCAN made and undid 24 defects in it, to let it settle, and relaxed its atoms and its period. A real interface has many local structures, and this is only one model.", "method": "Plane-wave PAW DFT in our DFT code, with waves that fade out about a cutoff of 510 eV and end at 561, the one k-point (¼, ¼, ¼) and 0.01 eV of Gaussian smearing. The meta-GGA r²SCAN and the screened hybrid HSE06 each relaxed all the atoms, at a fixed lattice. The learned potential PET-MAD, which knows no charge, relaxed 10 starts of the bare defect and 42 with the passivant, and proposed their forms. Rough neutral single points, and then the relaxed states' orbitals, suggested which charges could be stable with the Fermi level between about -1.6 and 2.7 eV on HSE06's scale below. No charge past ±4 was tried, nor past ±2 in a cell that differs from the clean one only by an O atom or an added H. r²SCAN relaxed the likeliest forms, and any that were built by rule, with the charge +1, 0 or −1 when bare and 0 with the passivant. In each charge that the passivated one held, it also relaxed any new form among the lowest two that another learned potential found from those forms and 32 or more distortions. For the passivated defect that search had two rounds, whose starts and forms are counted together, repeats included. The second had more and other distortions, and handed up to twice as many forms to r²SCAN. HSE06 relaxed the lowest of them, and further starts. Each charge's lowest state was then solved again with a free spin and a search for lower electronic states. A charge counts only if it stays at the defect, and its periodic images are removed by this study's own solution of Komsa and Pasquarello's model for layered dielectrics. The single points are only of the charges that HSE06 holds. So small a cell can't show a shallow level. A layer's band edges are calculated apart, in the same functional on a k-mesh, and lined up by the potential at its inner atoms. They are the bulk material's, and lack a thin layer's confinement, though a monolayer's are those of the lone sheet. A crystal's have r²SCAN's shift from spin–orbit coupling, which nothing else has, and a glass's lie in the tails of its bands. No energy has vibrations or temperature.", "known_errors": "Against 10 measured activation energies of H₂'s reaction with dangling bonds and of the H's loss, with zero-point terms, HSE06 was 0.35 eV off on average (16% of their size). That missed our marks, but beat predicting no change between like cases. The others' mean misses were: HISS 0.36 eV (17%), r²SCAN 0.39 eV (18%). At the Si and Ge of a channel, its barriers counted from H₂ in the gas were on average 0.33 eV too low (21%), and its energies to free an H atom 0.48 eV too high (18%). Some of the measured barriers count from H₂ dissolved in the oxide, which could move that first error by 0.1 eV (6%) either way. Those are all in Si, SiGe, SiC or SiO₂, and no other material's, passivant's or step's energy was checked. r²SCAN's anharmonic X–H stretches were on average 2.6% from 12 measured ones, some of them on free surfaces. That failed our check, as it did no better between like cases than predicting no change. Against 10 measured levels of dangling bonds at Si and SiC under SiO₂, HSE06 was 0.58 eV off on average (28% of the gap). That failed our check, as it did no better between like cases than predicting no change. On Si its +1/0 levels were on average 0.31 eV too low (28%), and its 0/−1 levels 0.13 eV too high (12%). On SiC those of a C adatom over a second-layer C, which may not be the measured centre, were 2.01 eV too high (62%). Against 46 measured levels of main-group defects in bulk crystals, placed in the middle of such stacks' channels, HSE06 gave a value for 43, and was 0.13 eV off on average (7% of the gap). That missed our marks, but beat predicting no change between like cases. Against 24 measured levels of transition metals placed likewise, HSE06 was 0.18 eV off on average (13% of the gap). That passed our check. Against 9 measured levels in insulators, which are less surely assigned, HSE06 gave a value for 7, and was 0.54 eV off on average (8% of the insulator's calculated gap), mostly too low. That missed our marks, but beat predicting no change between like cases. Against 36 measured valence offsets at insulators, HSE06 was 0.73 eV off on average (36% of their size), mostly too low. That missed our marks, but beat predicting no change between like cases. HSE06's isotropic hyperfine couplings were a median of 22% from 9 measured ones. That missed our marks, but beat predicting no change between like cases. This stack's HSE06 barrier for holes from Si into amorphous HfO₂, as a mean over its interfaces, is 0.20 eV (8%) under the median of 6 laboratories' measurements, which span 0.6 eV. This stack's HSE06 barrier for electrons from the valence edge of Si into amorphous HfO₂, as a mean over its interfaces, is 0.07 eV (2%) under one laboratory's measurement. A 4×4 k-mesh moved r²SCAN's formation energies of seven defects by up to 0.03 eV (about 1%) in a stack on Si that is 12 Å wide, and a Si vacancy's by 0.18 eV (about 5%) in one of 11 Å. The search for forms had one round unless the method says two, and it can miss a lower one, above all in a glass. After one round, a harder search put some charge over 0.1 eV lower in r²SCAN in 18 of 70 random defects, by 0.55 eV on average (19% of those formation energies) and up to 1.3. After two, a third round did so in 8 of 50 others, by 0.47 eV on average (23% of those formation energies) and up to 1.0. A state with fewer than two unpaired electrons had our DFT code's light search for lower electronic states, and its standard one lowered none of 180 such states. In 139 defects, VASP's r²SCAN levels on the same structures differed by 0.02 eV on average (0.8% of the first layer's HSE06 gap). In 73 cases drawn at random, a wider search from another seed found a passivated form over 0.1 eV lower in r²SCAN for 21, by up to 3.44 eV (74% of its binding energy). In 69 cases, VASP's r²SCAN binding energy on the same structures differed by 0.03 eV on average (0.5%).", "notes": ["The stack was built round an H atom at this site, so a larger passivant may have less room than one that was there as the insulator grew.", "In each charge the search preferred forms in which the passivant stays as a cap on that atom. One with other bonds can be lower.", "In HSE06 the passivant isn't only a cap, as it also bonds to other atoms: in charge 0, Hf146. Such a charge's energies aren't those of one bond.", "With the passivant: No other charge was run, as no form had an orbital at the defect that could take one in that range. This cell can't show a shallow level."], "conventions": "Edges, levels and orbitals count from each functional's own valence edge of Si, where that layer comes nearest to the bare defect. A built-in field makes that edge vary with depth, which moves any energy that changes the charge. A binding energy is what it takes to remove the passivant, and a reaction energy is negative where passivation gives energy off. An energy at an edge or at mid-gap has the Fermi level there in Si, and each defect in its lowest held charge. Atoms keep their numbers in the clean stack, added ones follow those, and z runs across the layers. Each near atom is at its periodic image nearest the defect, so a bond may cross the cell's edge. An IAO charge is an atom's charge in our DFT code's intrinsic atomic orbitals.", "band_edges_eV": {"HSE06": {"Si": {"valence": 0.0, "conduction": 1.13}, "amorphous HfO₂": {"valence": -2.18, "conduction": 3.38}}, "HISS": {"Si": {"valence": 0.0, "conduction": 1.41}, "amorphous HfO₂": {"valence": -2.5, "conduction": 3.86}}, "TASK": {"Si": {"valence": 0.0, "conduction": 1.0}, "amorphous HfO₂": {"valence": -1.91, "conduction": 3.41}}, "r²SCAN": {"Si": {"valence": 0.0, "conduction": 0.76}, "amorphous HfO₂": {"valence": -1.67, "conduction": 2.78}}, "G₀W₀ from HSE06, in the bulk crystal, on HSE06's scale, with no like correction to the defect's levels": {"known_error": "G₀W₀'s edges aren't shown to be better than the hybrids'. It has no vertex terms or vibrations, its gap of Si is 1.41 eV, or 26% over the 1.12 measured at room temperature, and a start from r²SCAN made seven crystals' gaps 6 to 15% narrower.", "Si": {"valence": -0.55, "conduction": 0.86}}}, "binding_energy_eV": {"against a free Cl atom": {"with both in charge 0": {"HSE06": 3.8, "HISS": 3.87, "r²SCAN": 3.97}, "at the valence edge": {"HSE06": 3.51, "HISS": 3.44, "r²SCAN": 3.97}, "at mid-gap": {"HSE06": 3.8, "HISS": 3.87, "r²SCAN": 3.97}, "at the conduction edge": {"HSE06": 3.7, "HISS": 3.82, "r²SCAN": 3.97}}}, "reaction_energy_at_mid-gap_eV": {"exchanging atoms with Cl₂ molecules": {"HSE06": -2.5, "HISS": -2.66, "r²SCAN": -2.67}, "from HCl, giving off 1/2 H₂": {"HSE06": -1.52, "HISS": -1.64, "r²SCAN": -1.7}}, "effect on the gap of Si": {"bare, it has a deep level in the gap; with the passivant, it is neutral across the gap": ["HSE06", "HISS"], "bare, it is neutral across the gap; with the passivant, it is neutral across the gap": ["r²SCAN"]}, "lowest_held_charges_as_the_Fermi_level_rises_through_that_gap": {"bare": {"HSE06": ["+1", "0", "−1"], "HISS": ["+1", "0", "−1"], "TASK": ["0", "−1"], "r²SCAN": ["0"]}, "passivated": {"HSE06": ["0"], "HISS": ["0"], "r²SCAN": ["0"]}}, "charge_transition_levels_eV": {"bare": {"+1/0": {"HSE06": 0.29, "HISS": 0.42, "TASK": -0.03, "r²SCAN": 0.0}, "0/−1": {"HSE06": 1.03, "HISS": 1.36, "TASK": 0.91, "r²SCAN": 0.78}}, "passivated": "No deep level was found."}, "agreement_of_the_functionals": {"spread_of_the_binding_energy_at_mid-gap": "0.17 eV, or 4% of HSE06's binding energy", "all_give_the_reaction_with_the_elements_one_sign": true, "all_give_one_effect_on_the_gap": false}, "bare_at_mid-gap_in_HSE06": [{"charge": "0", "net_spin_moment_mu_B": 1, "atoms": [{"atom": "Si102", "bonds_angstrom": {"O107": 1.667, "Si94": 2.357, "Si93": 2.361}, "bond_angles_degrees": [107.6, 109.0, 112.9], "iao_charge": 0.51, "iao_charge_in_the_clean_stack": 0.67}], "largest_move_of_a_host_atom_angstrom": {"within 5 Å": 0.02, "beyond": 0.01}, "hirshfeld_spins": {"Si102": 0.56}, "hyperfine_couplings_MHz": [{"atom": "Si102", "isotope": "Si-29", "isotropic": -468.7, "principal_values": [-597.8, -406.0, -402.2]}, {"atom": "Si93", "isotope": "Si-29", "isotropic": -34.2, "principal_values": [-49.1, -27.6, -26.0]}, {"atom": "O107", "isotope": "O-17", "isotropic": -32.9, "principal_values": [-46.6, -26.4, -25.7]}, {"atom": "Si94", "isotope": "Si-29", "isotropic": -24.9, "principal_values": [-36.7, -20.0, -18.1]}], "localised_orbitals": [{"eV": -0.14, "spin": "up", "filling": 1.0, "share_on_the_near_atoms": 0.47, "largest_shares": {"Si102": 0.21, "Si93": 0.06, "Si85": 0.04, "Si74": 0.04}}, {"eV": 1.49, "spin": "down", "filling": 0.0, "share_on_the_near_atoms": 0.46, "largest_shares": {"Si102": 0.21, "Si94": 0.04, "Si93": 0.04, "Si85": 0.03}}], "included_correction_for_periodic_images_eV": 0.0}], "passivated_in_HSE06": [{"charge": "0", "net_spin_moment_mu_B": 0, "atoms": [{"atom": "Cl238", "bonds_angstrom": {"Si102": 2.079, "Hf146": 2.997}, "bond_angles_degrees": [170.2], "iao_charge": -0.26}, {"atom": "Si102", "bonds_angstrom": {"O107": 1.65, "Cl238": 2.079, "Si93": 2.316, "Si94": 2.333}, "bond_angles_degrees": [94.5, 106.0, 110.4, 112.1, 115.3, 117.0], "iao_charge": 0.83, "iao_charge_in_the_clean_stack": 0.67}], "new_bonds_angstrom": {"Si102–Cl238": 2.08, "Hf146–Cl238": 3.0}, "largest_move_of_a_host_atom_angstrom": {"within 5 Å": 0.3, "beyond": 0.1}, "included_correction_for_periodic_images_eV": 0.0, "near_atoms_angstrom": {"Si102": [-0.49, -0.61, -0.68], "Cl238": [0.49, 0.61, 0.68], "O107": [-1.42, -1.75, 0.06], "Si93": [-1.59, 1.14, -1.73], "Si94": [1.19, -1.63, -1.95], "O139": [0.06, -2.01, 2.74], "O177": [-2.03, 0.09, 2.93], "O108": [2.54, -2.49, 0.85], "O227": [2.59, -0.07, 2.7], "O199": [0.53, 0.89, 3.64], "Si101": [-2.52, -2.91, -0.46], "O114": [-2.35, 2.84, 1.32], "Hf146": [2.11, 1.94, 2.82], "Hf163": [-1.17, 2.01, 3.31], "O110": [2.92, 2.57, 1.11], "O195": [0.57, 3.22, 2.71], "Si85": [-2.88, -0.23, -3.15], "Si99": [3.18, 2.97, -0.43], "Si86": [-0.1, -2.89, -3.41]}}], "run_times": ["r²SCAN relaxation in our DFT code, 12 runs (236 to 237 atoms): 110 to 324 s each on 16 vCPUs (AMD EPYC, Intel Xeon 6975P-C, Intel Xeon Platinum 8488C).", "search of the defect's forms with the learned potential PET-MAD, 3 runs (236 to 237 atoms): 177 to 306 s each on 16 vCPUs (AMD EPYC).", "r²SCAN single point with a search for lower states in our DFT code, 5 runs (236 to 237 atoms): 206 to 616 s each on 16 vCPUs (AMD EPYC, Intel Xeon).", "r²SCAN rough single points on the proposed forms in our DFT code, 2 runs (236 to 237 atoms): 78 to 187 s each on 16 vCPUs (AMD EPYC, Intel Xeon 6975P-C).", "HSE06 relaxation in our DFT code, 2 runs (237 atoms): 712 to 1,392 s each on 16 vCPUs (AMD EPYC, Intel Xeon Platinum 8488C).", "HSE06 single point with a search for lower states in our DFT code, 4 runs (236 to 237 atoms): 973 to 1,261 s each on 32 vCPUs (AMD EPYC).", "HSE06 relaxation in our DFT code, 3 runs (236 atoms): 26 to 41 s each on one H200.", "HISS single point with a search for lower states in our DFT code, 2 runs (236 atoms): 80 to 81 s each on one H100.", "HISS single point with a search for lower states in our DFT code, 2 runs (237 atoms): 1,365 to 2,250 s each on 32 vCPUs (AMD EPYC, Intel Xeon).", "HISS single point with a search for lower states in our DFT code (236 atoms): 82 s on one H200.", "TASK single point with a search for lower states in our DFT code, 4 runs (236 to 237 atoms): 240 to 639 s each on 16 vCPUs (AMD EPYC).", "relaxations with a learned potential, and not DFT, 2 runs (237 atoms): 5 to 12 s each on one shared H100.", "HSE06 single point with a search for lower states in our DFT code (237 atoms): 64 s on one H100."]}